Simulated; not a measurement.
{"formula": "Cs4Fe2O5", "space_group": "C2/c", "property": "electric field gradients and quadrupole couplings", "method": {"name": "r²SCAN+U (U = 2.5 eV on Fe)", "program": "dft", "known_error": "In our tests on 74 crystals, none a known magnet or with a U, 83 quadrupole couplings lay typically 10% from the measured ones, but small ones can be far off, and in four salts with nearly degenerate d orbitals Fe's Mössbauer splittings were mostly 1.6 to 3 times too large."}, "notes": ["The gradients are for atoms at rest. Vzz is the tensor's principal value of largest size. A coupling is the size of eQVzz/h, for the isotope's tabulated quadrupole moment Q (Stone, IAEA, INDC(NDS)-0833, 2021). A site's number counts its element's sites in the structure's order.", "The gradients are those of the magnetic state, whose order, uneven filling of the orbitals or slight distortion can give a site a gradient or an asymmetry that the structure's symmetry forbids. Where it makes a site's atoms differ, the largest is given. An NQR line leaves out the hyperfine field of that order, which would split it.", "The remaining notes are on the crystal's structure and ground state.", "In our tests on oxides, the gap in r²SCAN with a U missed measured ones by 0.5 eV on average, and was about as often too wide as too narrow.", "r²SCAN+U can choose the wrong magnetic order, or give one to a crystal that really has none."], "caution": "Some of these results are doubtful; see the notes after them.", "values": {"sites": {"Cs1": {"Vzz_1e21_V_per_m2": -2.79, "asymmetry": 0.81, "isotope": "133Cs", "quadrupole_coupling_size_MHz": 0.232, "highest_NQR_line_MHz": 0.046}, "Cs2": {"Vzz_1e21_V_per_m2": 2.9, "asymmetry": 0.5, "isotope": "133Cs", "quadrupole_coupling_size_MHz": 0.241, "highest_NQR_line_MHz": 0.05}, "Cs3": {"Vzz_1e21_V_per_m2": -6.09, "asymmetry": 0.52, "isotope": "133Cs", "quadrupole_coupling_size_MHz": 0.505, "highest_NQR_line_MHz": 0.105}, "Fe": {"Vzz_1e21_V_per_m2": 6.83, "asymmetry": 0.96}, "O1": {"Vzz_1e21_V_per_m2": 4.74, "asymmetry": 0.33, "Vzz_axis": "towards a neighbouring Fe", "isotope": "17O", "quadrupole_coupling_size_MHz": 2.94, "highest_NQR_line_MHz": 0.863}, "O2": {"Vzz_1e21_V_per_m2": -3.0, "asymmetry": 0.77, "Vzz_axis": "at 87° to its shortest bond (to Fe)", "isotope": "17O", "quadrupole_coupling_size_MHz": 1.86, "highest_NQR_line_MHz": 0.51}, "O3": {"Vzz_1e21_V_per_m2": 1.79, "asymmetry": 0.42, "Vzz_axis": "towards a neighbouring Fe", "isotope": "17O", "quadrupole_coupling_size_MHz": 1.11, "highest_NQR_line_MHz": 0.322}}}, "structure": {"cell": {"a": 7.454, "b": 18.169, "c": 7.689, "beta": 107.13}, "sites": [["Cs", "4e", 0, 0.0183, 0.25], ["Cs", "4e", 0, 0.4661, 0.25], ["Cs", "8f", 0.1542, 0.3214, 0.614], ["Fe", "8f", 0.1487, 0.1585, 0.9006], ["O", "4c", 0.25, 0.25, 0], ["O", "8f", 0.1204, 0.1526, 0.6422], ["O", "8f", 0.2224, 0.4186, 0.9682]], "relaxed_in": "r²SCAN+U (U = 2.5 eV on Fe)", "starting_structure": "a calculated one from the Materials Project"}, "ground_state": {"method": "r²SCAN+U", "program": "dft", "energy_above_hull_meV_per_atom": 0, "magnetic_order": "antiferromagnetic"}, "notes_on_the_results": {"notes": ["By Löwdin's projections, O1's p orbital along the axis of Vzz holds 1.65 electrons, and the two across it 1.73 each on average; O2's p orbital along the axis of Vzz holds 1.73 electrons, and the two across it 1.68 each on average; O3's p orbital along the axis of Vzz holds 1.64 electrons, and the two across it 1.68 each on average. These counts move charge from anions to cations, so they compare only between sites with like neighbours, and to about 0.03 electron. In our tests an imbalance of under 0.2 electron followed the gradient poorly.", "Where the asymmetry is near 1, Vzz's sign and axis say little.", "The remaining notes are on the crystal's structure and ground state.", "Learned potentials relaxed some other structures of this formula and put them higher, and DFT didn't calculate them, so one may still be lower."]}, "run_times": {"this_property": ["r²SCAN+U single point with electric field gradients (22 atoms, 80 k-points, spin-polarised): 71 s on 16 vCPUs (AMD EPYC).", "r²SCAN+U single point (22 atoms, 80 k-points, spin-polarised): 76 s on 16 vCPUs (AMD EPYC).", "Together these used 39 vCPU-minutes."]}}